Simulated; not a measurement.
{"formula": "Ce2Ni3AuSn4", "space_group": "P-4m2", "property": "relaxed structure and formation energy", "method": {"name": "r²SCAN", "program": "dft", "known_error": "On alloys and other crystals with few anions or none in our tests, it missed measured formation enthalpies by 0.05 eV per atom and volumes by 1.5% on average. Its competing phases and elements may have used any of our builds. Put on one zero, their energies agreed within 0.13 meV per atom in nine of ten, but about one magnetic run in fifty ended in another state."}, "notes": ["A learned potential took the relaxation's first steps, and DFT finished it. No distortion of lower symmetry was looked for, except any that an order of spins or orbitals brings, so the crystal may be unstable against one.", "The values with spin–orbit coupling rest on a further run, with no atom moved and the spins started along c. All the others leave it out.", "The hull is built from a list of measured and predicted phases of these elements, in the same method. Most of those were relaxed by a learned potential and then loosely by DFT, which in a few left the potential's cell as it was.", "In our tests the cohesive energies of 22 transition metals missed by 0.4 eV per atom on average, and a compound carries its elements' errors in proportion.", "The states at the Fermi level are averaged over about 0.1 eV.", "A label such as Ni1 counts that element's sites, in the structure's order.", "The formation energy is relative to fcc Ce, ferromagnetic fcc Ni, fcc Au and grey Sn.", "Our list of phases has no other structure of this formula, so none was compared.", "r²SCAN leaves the 4f electron of trivalent Ce at the Fermi level, which can make an insulator a metal. A partly filled 4f shell has several states in r²SCAN, and a calculation can end in one that is up to 0.1 eV per atom above the lowest. r²SCAN puts grey tin, the reference for Sn, about 0.1 eV per atom too far below white tin, the metal (against the real difference in Mehl et al., arXiv:2010.07168). So a metal's formation energy can be about 0.1 eV too high for each Sn atom, as our fit to measured intermetallics also finds, with a wide scatter. That changes its energy above the hull only where elemental Sn is a competing phase.", "r²SCAN can give a metal moments that are too large, or that the real one lacks, and can choose the wrong order.", "The moment on Ce is the spin alone, without the orbital moment, which opposes the spin and is usually larger."], "structure": {"cell": {"a": 4.49, "c": 10.326}, "sites": [["Ce", "2g", 0, 0.5, 0.2484], ["Ni", "1a", 0, 0, 0], ["Ni", "2g", 0, 0.5, 0.619], ["Au", "1b", 0.5, 0.5, 0], ["Sn", "1c", 0.5, 0.5, 0.5], ["Sn", "1d", 0, 0, 0.5], ["Sn", "2g", 0, 0.5, 0.8591]], "relaxed_in": "r²SCAN", "before_relaxation": {"source": "a guess, made by putting other elements into a known structure and scaling its cell", "space_group": "P-4m2", "cell": {"a": 4.463, "c": 10.393}, "sites": [["Ce", "2g", 0, 0.5, 0.2483], ["Ni", "1a", 0, 0, 0], ["Ni", "2g", 0, 0.5, 0.6231], ["Au", "1b", 0.5, 0.5, 0], ["Sn", "1c", 0.5, 0.5, 0.5], ["Sn", "1d", 0, 0, 0.5], ["Sn", "2g", 0, 0.5, 0.8695]]}}, "values": {"formation_energy_eV_per_atom": -0.553, "energy_above_hull_meV_per_atom": 30, "cohesive_energy_eV_per_atom": 4.39, "band_gap_eV": 0.0, "states_at_fermi_level_per_eV_per_atom": 0.55, "unenhanced_sommerfeld_coefficient_mJ_per_K2_per_mol_of_atoms": 1.3, "density_g_per_cm3": 9.0, "volume_Å3_per_atom": 20.82, "magnetic_order": "antiferromagnetic", "kind_of_order_is_decided_in_this_method": true, "net_moment_μB_per_formula_unit": 0.0, "formation_energy_with_spin_orbit_eV_per_atom": -0.557, "band_gap_with_spin_orbit_eV": 0.0, "states_at_fermi_level_with_spin_orbit_per_eV_per_atom": 0.56, "dimensions_of_bonding": 3, "is_polar": false, "nearest_neighbours_Å": {"Ni–Sn": 2.48, "Au–Sn": 2.68, "Ce–Sn": 3.36}, "neighbours": {"Ce": "8 Sn (4 at 3.36 and 4 at 3.43 Å), 6 Ni (2 at 3.41 and 4 at 3.46 Å) and 2 Au at 3.41 Å [1 more Sn at 4.02 Å]", "Ni1": "4 Sn at 2.68 Å, 4 Au at 3.18 Å and 4 Ce at 3.41 Å", "Ni2": "5 Sn (1 at 2.48 and 4 at 2.56 Å) and 4 Ce at 3.46 Å", "Au": "4 Sn at 2.68 Å, 4 Ni at 3.18 Å and 4 Ce at 3.41 Å", "Sn1 and Sn2": "4 Ni at 2.56 Å, 4 Sn at 3.18 Å and 4 Ce at 3.43 Å", "Sn3": "3 Ni (1 at 2.48 and 2 at 2.68 Å), 2 Au at 2.68 Å and 4 Ce at 3.36 Å [1 more Ce at 4.02 Å]"}, "lowest_mixture_of_other_formulas": [{"formula": "CeNi2Sn2", "space_group": "P2_1/m", "share_of_atoms": 0.4, "formation_energy_eV_per_atom": -0.54, "structure_is_from": "OQMD"}, {"formula": "CeAuSn", "space_group": "F-43m", "share_of_atoms": 0.3, "formation_energy_eV_per_atom": -0.89, "structure_is_by_analogy": true}, {"formula": "Ni6Sn5", "space_group": "C2/c", "share_of_atoms": 0.22, "formation_energy_eV_per_atom": -0.226, "structure_is_from": "our own calculations"}, {"formula": "CeNiSn2", "space_group": "Cmcm", "share_of_atoms": 0.08, "formation_energy_eV_per_atom": -0.63, "structure_is_from": "the Materials Project"}], "energy_above_that_mixture_meV_per_atom": 30}, "notes_on_the_results": {"notes": ["The CeAuSn in the mixture lies 2 meV per atom below a measured form, which is in space group P6_3mc (COD 7209380)."]}, "run_times": {"relaxation_and_ground_state": ["The learned potential PET-OMat, first guess at the structure, which DFT may not use (10 atoms): 19 s on 4 vCPUs (AMD EPYC).", "r²SCAN single point, 3 runs (10 atoms, spin-polarised): from 2.3 min (75 k-points) to 5.1 min (192 k-points, light settings) on 4 vCPUs (Intel Xeon), summing to 11 min.", "r²SCAN single point, 8 runs (spin-polarised): from 61 s (20 atoms, 98 k-points, light settings) to 12 min (20 atoms, 216 k-points) on 16 vCPUs (AMD EPYC), summing to 25 min.", "r²SCAN relaxation (10 atoms, 192 k-points, spin-polarised, 5 steps): 96 s on 16 vCPUs (AMD EPYC).", "r²SCAN single point (10 atoms, 192 k-points, light settings): 17 s on 4 vCPUs (Intel Xeon).", "r²SCAN single point with band energies, 2 runs (20 atoms, 216 k-points, bands at 107 k-points, spin-polarised): 12 to 14 min each on 16 vCPUs (AMD EPYC).", "r²SCAN single point with density of states (20 atoms, 75 k-points, 600-point k-mesh for the density of states, spin-polarised): 72 s on 16 vCPUs (AMD EPYC).", "r²SCAN+SOC single point with density of states (20 atoms, 75 k-points, 600-point k-mesh for the density of states): 2.8 min on 16 vCPUs (AMD EPYC).", "Together these used 16 vCPU-hours."]}}